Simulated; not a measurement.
{"series": "Ti(CH3)Cl3* + H* → TiCl3* + CH4* on γ-TiAl(110)", "what_changes": "the layer that covers the face", "about": "These values are gathered from the members' own records, and the series may have further members that aren't given here. A pair of members is compared in the methods that have both. The methods disagree on it if two put it in opposite orders, each by more than any stated margin, and it's otherwise too close to tell if one is within that margin. Signs are counted likewise. A percentage is null where the mean size is within the margin. Agreement between methods doesn't show that they're right.", "quantities": [{"quantity": "the top above the reactants, in eV", "methods_and_checks": ["Plane-wave PAW DFT. rev-vdW-DF2 made the structures and vibrations, from starts that learned potentials proposed, and r²SCAN+rVV10, optB88-vdW and RPBE are single points on those structures. optB88-vdW is close kin to rev-vdW-DF2, so their agreement shows little. RPBE has no dispersion, so it binds large fragments too weakly, to the slab and to each other. A star marks what is adsorbed. Energies are electronic, with no zero-point energy unless they say so. PET-MAD ran with D3 dispersion. A covered cell keeps its whole layer, and no barrier to getting through that is counted. Against 15 barriers of small molecules on Ru, Rh, Ir and NiAl, derived from measurements (three are those of functionals that match molecular beams, one of them RPBE), the mean absolute error was 0.41 eV (46% of the mean size) in rev-vdW-DF2, 0.50 (55%) in r²SCAN+rVV10, 0.35 (39%) in optB88-vdW and 0.16 (18%) in RPBE. On average rev-vdW-DF2 put the 7 from the gas 0.56 eV (77%) too low, the 5 splittings on the surface 0.29 eV (31%) too low and the 3 recombinations 0.28 eV (22%) too high. In rev-vdW-DF2, 29 differences between them of over 0.2 eV (0.87 on average) were 58% off, and 86% had the right sign. So rev-vdW-DF2 missed our pass mark (0.2 eV and 25%, with differences under 50% off and 85% right in sign). RPBE met it. Trends between faces are barely tested. No measured case had a halogen, a precursor or a large ligand, or was on Mo or a silicide. That check is of clean faces. Among spectators only two values were checked, water's binding among O on Ru and CO's barrier to burning among O on Rh (with 0.44 of a layer, against the measured 0.5), and the mean absolute error was 0.18 eV (20% of the mean size) in rev-vdW-DF2, 0.33 (37%) in r²SCAN+rVV10, 0.18 (21%) in optB88-vdW and 0.27 (30%) in RPBE. These are too few for a pass."], "members": [{"member": "none", "rev-vdW-DF2": 1.46, "r²SCAN+rVV10": 1.55, "optB88-vdW": 1.45, "RPBE": 1.28}, {"member": "H*, 12 in the cell, or 8.8 a nm²", "note": "Its own record lists doubts.", "rev-vdW-DF2": 0.89, "r²SCAN+rVV10": 0.89, "optB88-vdW": 0.96, "RPBE": 0.86}], "agreement": {"margin": 0.05, "all methods but RPBE": {"on_each_member's_sign": {"agree": 2, "disagree": 0}, "on_each_pair's_order": {"agree": 1, "disagree": 0}}, "all methods": {"on_each_member's_sign": {"agree": 2, "disagree": 0}, "on_each_pair's_order": {"agree": 1, "disagree": 0}}, "r²SCAN+rVV10 against rev-vdW-DF2": {"on_each_member's_sign": {"agree": 2, "disagree": 0}, "on_each_pair's_order": {"agree": 1, "disagree": 0}, "mean_difference": 0.045, "mean_absolute_difference_as_percent_of_the_mean_size": 3.8, "mean_absolute_difference_in_changes_between_members_as_percent_of_their_mean_size": 15.8}, "optB88-vdW against rev-vdW-DF2": {"on_each_member's_sign": {"agree": 2, "disagree": 0}, "on_each_pair's_order": {"agree": 1, "disagree": 0}, "mean_difference": 0.03, "mean_absolute_difference_as_percent_of_the_mean_size": 3.4, "mean_absolute_difference_in_changes_between_members_as_percent_of_their_mean_size": 14.0}, "RPBE against rev-vdW-DF2": {"on_each_member's_sign": {"agree": 2, "disagree": 0}, "on_each_pair's_order": {"agree": 1, "disagree": 0}, "mean_difference": -0.105, "mean_absolute_difference_as_percent_of_the_mean_size": 8.9, "mean_absolute_difference_in_changes_between_members_as_percent_of_their_mean_size": 26.3}}}]}